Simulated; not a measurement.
{"property": "binding of a point defect to a dislocation", "host": "CdTe", "host_structure": "zinc-blende", "dislocation": "30° Shockley partial", "burgers_vector": "1/6⟨112⟩, 2.68 Å long", "line": "⟨110⟩", "glide_plane": "{111}", "core": "Te core", "form": "another bonding, which relaxed from the start 'glide set, with its core atoms paired along the line'", "defect": "interstitial Cl", "series": ["Interstitials at the 30° Shockley partial (Te core) in CdTe, by defect", "Interstitial Cl at the dislocations of CdTe, by dislocation"], "definition": "The defect's energy in the perfect crystal less that at its best place found at the core, each over the same cell without it, so that a positive value means attraction. The defect is defined by the atoms added and removed, and may take any shape. The main value has the Fermi level 57% of the way up each method's own gap, which is about as near to the middle as the clean cores stay neutral in HSE06, and on each side the charge that HSE06 makes stable there, among those found. The cores' own bands keep their filling.", "cell": "A periodic cell of 576 atoms, 18.5 Å long along the line, has two straight dislocations of opposite sign, joined by a ribbon of intrinsic stacking fault. Each lies 22 Å from the nearest other, and the cell was strained to cancel its mean stress, except along the line. The two cores are chemically unlike, and can carry opposite charges, which shifts each one's electrostatic potential. One dislocation takes the defect.", "method": "Plane-wave PAW DFT in our DFT code, at 0 K, with no vibrations or spin–orbit coupling. Every run has a cutoff of 330 eV (the middle of its fade, and below the program's default for many elements), with our DFT code's larger frozen core for Cd and Te, and Gaussian smearing of 0.01 eV. r²SCAN relaxed the structures, at its own lattice. The values in HSE06 and a dielectric-dependent r²SCAN hybrid (13.3% exact exchange, which is 1/ε∞ in r²SCAN) are single points on those. Each supercell's energy follows our DFT code's search for lower electronic states, magnetic ones included. The reference is a perfect supercell of 576 atoms with the same length along the line. Forces are under 0.02 eV/Å, at the k-point (¼, ¼, ¼). Charged cells have Kumagai and Oba's correction, with r²SCAN's static permittivity (a mean of 10.7), and the two cells are aligned by the potential at the atoms farthest from the cores. A charge counts only where our own test finds its carriers bound to the defect, and not spread through the cell or along a core. A carrier that only a hybrid's own relaxation would trap is missed.", "search": "At the core the learned potential PET-MAD made 96 relaxations, from unlike hollows and other places and from random leaps. At each charge of the main search another learned potential relaxed 76 starts. DFT relaxed 29 structures: the lowest of those, and at other charges its own lowest and some with a bond opened, and some for their likeness to the crystal's best. The perfect crystal was searched likewise, with 14 in DFT.", "known_errors": "This kind of calculation missed its small check against measurements. In Si, r²SCAN binds neutral O 44% and neutral B 90% more strongly than measured, and neutral Au 53% more weakly, though measurements average over sites. A weaker check of sites, mostly against images of nitride alloys, passed with 9 of 10: in eight cases in GaN, AlN and diamond (four from one experiment) r²SCAN puts the solute on the observed side of the core, as its size alone would, and in GaN it picks the dislocation that gathers more Al, but not the one that gathers more Mg. Binding energies in other hosts, and the charge levels, are unchecked. In 15 repeats, a cell with 1.8 times the atoms changed r²SCAN's binding by 0.025 eV (3%) on average, and by up to 0.08 eV (20%) for a charged dopant in GaAs. In 5, a longer line changed it by 0.016 eV (1%) on average. In 29 random cases, two searches from different seeds, one twice as wide and neither with exchanges of atoms, gave main values within 0.05 eV in 25. For a vacancy and an interstitial in SiC they differed by 0.6 and 0.7 eV (19 and 66%). In 6 cases the energy at some charge differed by over 0.1 eV, so the other charges and the levels are less sure. On 67 bindings in 14 semiconductors, r²SCAN in VASP differed by 0.024 eV (2%) on average, and at most by 0.18 eV (43%), for Cu in InP. That leaves out five in which VASP ended in another spin state, and those in which it gave no value. In 58 tests of r²SCAN, PBEsol and RPBE on small cells, these settings gave forces within 0.5% of those at 600 eV with the default cores.", "doubts": ["A charged defect's binding here includes the electrostatic potential of a charged line, which depends on the distance to the other core, and in a real crystal on its screening.", "Some of these results are doubtful; see the notes after them."], "charge": {"at_the_core": 1, "in_the_perfect_crystal": -1}, "binding_energy_eV": {"r²SCAN": 1.46, "HSE06": 1.69, "dielectric-dependent r²SCAN hybrid": 1.45}, "agreement": "All find attraction. They span 0.24 eV, or 16% of their mean size.", "by_charge": {"+3": {"r²SCAN at the core": "2 Cd + 2 Te at 2.85–3.29 Å, 0.0 μB, but not stable while the clean core is neutral, so the core itself may hold these carriers", "r²SCAN in the perfect crystal": "leaves holes in a band"}, "+2": {"r²SCAN at the core": "1 Cd + 1 Te at 2.59–2.98 Å, 1.0 μB, but not stable while the clean core is neutral, so the core itself may hold these carriers", "r²SCAN in the perfect crystal": "not calculated"}, "+1": {"r²SCAN at the core": "2 Cd + 1 Te at 2.58–3.08 Å, 0.0 μB", "r²SCAN in the perfect crystal": "3 Cd + 1 Te at 2.64–3.14 Å, 0.0 μB", "binding_eV": {"r²SCAN": 1.98, "HSE06": 2.0}}, "0": {"r²SCAN at the core": "leaves electrons in a band", "r²SCAN in the perfect crystal": "2 Cd + 1 Te at 2.55–2.99 Å, 1.0 μB"}, "−1": {"r²SCAN at the core": "4 Cd at 2.65–2.80 Å, 0.0 μB, and metastable, as freeing carriers to a band gains 0.50 eV", "r²SCAN in the perfect crystal": "4 Cd at 2.73 Å, 0.0 μB"}}, "charge_levels": {"about": "Transitions between the charges that count, in eV above the perfect crystal's valence edge, so with no shallow, hydrogen-like ones. HSE06 has only the charges that r²SCAN makes stable, or nearly so, in or near its gap, at the core or in the crystal. The core's are given only within the window in which the clean core stays neutral, as judged by the clean array's bands and by opening or forming a bond to trap two carriers, with like trials of one. Here it's narrowed by a deeper trap, which separate runs found by relaxing a guest's charged form without the guest.", "r²SCAN": {"crystal's_gap": 1.17, "in_the_perfect_crystal": {"+1/−1": 0.41}, "window": [0.55, 1.12], "at_the_core": "none found", "binding_eV_with_the_Fermi_level_at_the_window's_ends": [1.7, 0.56]}, "HSE06": {"crystal's_gap": 1.52, "in_the_perfect_crystal": {"+1/−1": 0.71}, "window": [0.86, 1.46], "at_the_core": "none found", "binding_eV_with_the_Fermi_level_at_the_window's_ends": [1.7, 0.5]}}, "by_place": {"about": "r²SCAN's binding at each unlike place that it relaxed, with the charge −1 there and in the perfect crystal. It leaves out 3 where the defect didn't hold that charge or the other dislocation changed, which may be lower.", "columns": ["x from the core's middle (Å)", "y", "the clean site's volume (% over the crystal's)", "nearest atoms", "binding (eV)"], "rows": [[1.2, 5.2, 1.8, "4 Cd at 2.65–2.80 Å", -0.04], [5.8, -6.0, -0.5, "4 Cd at 2.72–2.75 Å", -0.18], [4.4, -2.3, -1.1, "4 Cd at 2.69–2.75 Å", -0.42], [-2.0, -0.6, 0.8, "3 Cd at 2.66–2.71 Å", -2.06]]}, "structures_in_r²SCAN": {"about": "Of the main states. Atoms are given in Å from the guest, with z along the line, and at the core y normal to {111}. The crystal's nearest neighbours are 2.84 Å apart. An interstitial's clean site is the six nearest atoms of the clean cell. A Löwdin charge depends on its basis, and suits only a comparison of the two places.", "clean_core": {"period_ang": 9.27, "in_9.27_ang_of_line": {"rings_of_3_4_5_or_7_atoms": {"4": 1}, "atoms_without_their_four_usual_neighbours": {"Te bonded to 3 Cd": 2}}, "shortest_and_longest_bonds_ang": {"Cd–Te": [2.76, 2.94]}, "least_and_greatest_bond_angle_deg": [84, 134]}, "at_the_core": {"ang_from_the_core's_middle": 2.6, "side": "level with its middle", "clean_site's_Voronoi_volume_percent_over_the_crystal's": -0.5, "electron's_potential_energy_at_the_clean_site_over_the_far_atoms'_eV": 0.51, "nearest_atoms": "2 Cd + 1 Te at 2.58–3.08 Å", "host_atoms_that_moved_over_0.3_bonds": 2, "Lowdin_charge_e": -0.64, "moment_added_to_the_cell_muB": 0.0, "charge_correction_eV": 0.06, "atoms": ["Cl 0.00 0.00 0.00", "Cd -2.14 1.10 -0.92", "Cd 0.34 -2.45 -1.62", "Te 0.35 0.10 -3.06", "Cd 2.68 1.05 2.39", "Te -3.58 0.20 1.35", "Te 0.42 0.17 3.82", "Cd 2.91 1.07 -2.37", "Te 1.58 -3.50 0.77", "Te 4.04 0.15 0.08", "Cd 0.39 -2.59 3.22", "Te -1.71 3.91 -0.67", "Cd -2.17 1.19 3.61", "Te -2.27 -3.56 -1.23", "Cd -3.59 -2.63 1.12", "Te -3.51 0.19 -3.29", "Cd 1.04 4.75 -0.39", "Te 2.42 3.89 1.98", "Cd 4.26 -2.67 0.48"]}, "in_the_perfect_crystal": {"nearest_atoms": "4 Cd at 2.73 Å", "host_atoms_that_moved_over_0.3_bonds": 0, "Lowdin_charge_e": -0.7, "moment_added_to_the_cell_muB": 0.0, "charge_correction_eV": 0.06, "atoms": ["Cl 0.00 0.00 0.00", "Cd 1.29 -0.91 2.23", "Cd 1.29 -0.91 -2.23", "Cd 0.00 2.73 0.00", "Cd -2.57 -0.91 0.00", "Te -1.41 -2.00 2.44", "Te -1.41 -2.00 -2.44", "Te 1.41 2.00 2.44", "Te 1.41 2.00 -2.44", "Te 2.82 -2.00 0.00", "Te -2.83 2.00 0.00"]}}, "notes_on_the_results": {"doubts": ["With the guest taken out again, the dislocation relaxed up to 0.04 eV below the clean cell in r²SCAN. In every method such a fall is taken off the binding of each state whose core has changed in that way, which the main one's hasn't. A state that is only about halfway there is unsure by the whole fall, and a level includes any difference between its two charges' falls."]}, "run_times": ["r²SCAN relaxation of the host alone in the dipole's cell, with a search for lower electronic states, in our DFT code (576 atoms): 81 s on one H200.", "a search of a defect's sites and shapes, with the learned potential PET-MAD, 2 runs (576 atoms): 287 to 457 s each on 16 vCPUs (AMD EPYC, AMD EPYC 9755).", "r²SCAN relaxation of the defect in the dipole's cell, with a search for lower electronic states, in our DFT code, 29 runs (577 atoms): 72 to 287 s each on one H100.", "relaxations with a learned potential, and not DFT, 11 runs (577 atoms): 11 to 25 s each on one shared H100.", "r²SCAN relaxation of the host after the guest has left, in the dipole's cell, with a search for lower electronic states, in our DFT code, 12 runs (576 atoms): 91 to 201 s each on one H100.", "HSE06 single point of the defect in the dipole's cell, with a search for lower electronic states, in our DFT code, 3 runs (577 atoms): 162 to 183 s each on one H100.", "HSE06 single point of the host alone in the dipole's cell, with a search for lower electronic states, in our DFT code (576 atoms): 143 s on one H200.", "r²SCAN relaxation of carriers that the clean core traps, in the dipole's cell, with a search for lower electronic states, in our DFT code, 7 runs (576 atoms): 87 to 180 s each on one H100.", "HSE06 single point of carriers that the clean core traps, in the dipole's cell, with a search for lower electronic states, in our DFT code, 3 runs (576 atoms): 159 to 165 s each on one H100.", "dielectric-dependent r²SCAN hybrid single point of the defect in the dipole's cell, with a search for lower electronic states, in our DFT code (577 atoms): 250 s on one H100.", "dielectric-dependent r²SCAN hybrid single point of the host alone in the dipole's cell, with a search for lower electronic states, in our DFT code (576 atoms): 204 s on one H200.", "r²SCAN relaxation of the host alone in the perfect supercell, with a search for lower electronic states, in our DFT code (576 atoms): 61 s on one H100.", "r²SCAN relaxation of the defect in the perfect supercell, with a search for lower electronic states, in our DFT code, 11 runs (577 atoms): 68 to 250 s each on one H200.", "r²SCAN relaxation of the defect in the perfect supercell, with a search for lower electronic states, in our DFT code, 3 runs (577 atoms): 84 to 143 s each on one H100.", "HSE06 single point of the defect in the perfect supercell, with a search for lower electronic states, in our DFT code (577 atoms): 137 s on one H200.", "HSE06 single point of the host alone in the perfect supercell, with a search for lower electronic states, in our DFT code (576 atoms): 135 s on one H200.", "HSE06 single point of the defect in the perfect supercell, with a search for lower electronic states, in our DFT code (577 atoms): 164 s on one H100.", "dielectric-dependent r²SCAN hybrid single point of the defect in the perfect supercell, with a search for lower electronic states, in our DFT code (577 atoms): 206 s on one H200.", "dielectric-dependent r²SCAN hybrid single point of the host alone in the perfect supercell, with a search for lower electronic states, in our DFT code (576 atoms): 201 s on one H200."]}